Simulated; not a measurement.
{"formula": "CaTiO(PO4)", "space_group": "C2/c", "property": "electric field gradients and quadrupole couplings", "method": {"name": "r²SCAN+U (U = 1.4 eV on Ti)", "program": "dft", "known_error": "In our tests on 74 crystals, none a known magnet or with a U, 83 quadrupole couplings lay typically 10% from the measured ones, but small ones can be far off, and in four salts with nearly degenerate d orbitals Fe's Mössbauer splittings were mostly 1.6 to 3 times too large."}, "notes": ["The gradients are for atoms at rest. Vzz is the tensor's principal value of largest size. A coupling is the size of eQVzz/h, for the isotope's tabulated quadrupole moment Q (Stone, IAEA, INDC(NDS)-0833, 2021). A site's number counts its element's sites in the structure's order.", "The gradients are those of the magnetic state, whose order, uneven filling of the orbitals or slight distortion can give a site a gradient or an asymmetry that the structure's symmetry forbids. Where it makes a site's atoms differ, the largest is given. An NQR line leaves out the hyperfine field of that order, which would split it.", "The remaining notes are on the crystal's structure and ground state.", "r²SCAN+U can choose the wrong magnetic order, or give one to a crystal that really has none.", "A U can give moments to a compound with one d electron that really has none, as it does the metal SrVO₃, and VO₂, whose ions really pair."], "caution": "Some of these results are doubtful; see the notes after them.", "values": {"sites": {"Ca": {"Vzz_1e21_V_per_m2": 5.28, "asymmetry": 0.93, "isotope": "43Ca", "quadrupole_coupling_size_MHz": 5.21, "highest_NQR_line_MHz": 1.01}, "Ti": {"Vzz_1e21_V_per_m2": -6.93, "asymmetry": 0.07, "Vzz_axis": "towards a neighbouring O", "isotope": "49Ti", "quadrupole_coupling_size_MHz": 41.4, "highest_NQR_line_MHz": 8.86}, "P": {"Vzz_1e21_V_per_m2": -0.49, "asymmetry": 0.9}, "O1": {"Vzz_1e21_V_per_m2": 0.48, "asymmetry": 0.85, "isotope": "17O", "quadrupole_coupling_size_MHz": 0.296, "highest_NQR_line_MHz": 0.08}, "O2": {"Vzz_1e21_V_per_m2": 8.81, "asymmetry": 0.07, "isotope": "17O", "quadrupole_coupling_size_MHz": 5.46, "highest_NQR_line_MHz": 1.64}, "O3": {"Vzz_1e21_V_per_m2": 8.79, "asymmetry": 0.11, "isotope": "17O", "quadrupole_coupling_size_MHz": 5.44, "highest_NQR_line_MHz": 1.63}}}, "structure": {"cell": {"a": 6.624, "b": 8.836, "c": 6.95, "beta": 112.17}, "sites": [["Ca", "4e", 0, 0.3327, 0.25], ["Ti", "4a", 0, 0, 0], ["P", "4e", 0, 0.678, 0.25], ["O", "4e", 0, 0.0814, 0.25], ["O", "8f", 0.1108, 0.2215, 0.6357], ["O", "8f", 0.1644, 0.4269, 0.9115]], "relaxed_in": "r²SCAN+U (U = 1.4 eV on Ti)", "starting_structure": "a calculated one from the Alexandria database"}, "ground_state": {"method": "r²SCAN+U", "program": "dft", "energy_above_hull_meV_per_atom": 2, "magnetic_order": "antiferromagnetic", "kind_of_order_is_decided_in_this_method": false}, "notes_on_the_results": {"notes": ["Among the atoms of Ti, Vzz lies along 2 different directions.", "Where the asymmetry is near 1, Vzz's sign and axis say little.", "The remaining notes are on the crystal's structure and ground state.", "The magnetic order is undecided, since the lowest states are too close to rank with confidence.", "The gap depends on the order: in r²SCAN+U and on the same k-points, another state, with a net moment of 1.0 μB per formula unit, has a gap that is 0.15 eV narrower.", "The electrons with a U may settle in several states, and this is the lowest that a search found in this cell."]}, "run_times": {"this_property": ["r²SCAN+U single point with electric field gradients (32 atoms, 120 k-points, spin-polarised): 31 s on 16 vCPUs (AMD EPYC)."]}}